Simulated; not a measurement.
{"formula": "Mg5Ag2In2", "space_group": "Cmce", "property": "relaxed structure and formation energy", "method": {"name": "r²SCAN", "program": "dft", "known_error": "On alloys and other crystals with few anions or none in our tests, it missed measured formation enthalpies by 0.05 eV per atom and volumes by 1.5% on average. Its competing phases and elements may have used any of our builds. Put on one zero, their energies agreed within 0.13 meV per atom in nine of ten, but about one magnetic run in fifty ended in another state."}, "notes": ["DFT took every step of the relaxation. No distortion of lower symmetry was looked for, except any that an order of spins or orbitals brings, so the crystal may be unstable against one.", "The hull is built from a list of measured and predicted phases of these elements, in the same method. Most of those were relaxed by a learned potential and then loosely by DFT, which in a few left the potential's cell as it was.", "In our tests the cohesive energies of 22 transition metals missed by 0.4 eV per atom on average, and a compound carries its elements' errors in proportion.", "The states at the Fermi level are averaged over about 0.1 eV.", "A label such as Mg1 counts that element's sites, in the structure's order.", "The formation energy is relative to hcp Mg, fcc Ag and tetragonal In.", "Our list of phases has no other structure of this formula, so none was compared."], "caution": "Some of these results are doubtful; see the notes after them.", "structure": {"cell": {"a": 14.536, "b": 7.393, "c": 7.444}, "sites": [["Mg", "4a", 0, 0, 0], ["Mg", "16g", 0.1223, 0.1634, 0.333], ["Ag", "8f", 0, 0.1338, 0.6336], ["In", "8d", 0.2125, 0, 0]], "relaxed_in": "r²SCAN", "before_relaxation": {"source": "a calculated one from the Alexandria database", "space_group": "Cmce", "cell": {"a": 14.903, "b": 7.466, "c": 7.359}, "sites": [["Mg", "4a", 0, 0, 0], ["Mg", "16g", 0.1226, 0.1655, 0.3344], ["Ag", "8f", 0, 0.1342, 0.6355], ["In", "8d", 0.2138, 0, 0]]}}, "values": {"formation_energy_eV_per_atom": -0.068, "energy_above_hull_meV_per_atom": 99, "cohesive_energy_eV_per_atom": 2.19, "band_gap_eV": 0.0, "states_at_fermi_level_per_eV_per_atom": 0.37, "unenhanced_sommerfeld_coefficient_mJ_per_K2_per_mol_of_atoms": 0.86, "density_g_per_cm3": 4.71, "volume_Å3_per_atom": 22.22, "magnetic_order": "none", "dimensions_of_bonding": 3, "is_polar": false, "nearest_neighbours_Å": {"Mg–Ag": 2.76, "Mg–In": 2.96}, "neighbours": {"Mg1": "4 Ag (2 at 2.88 and 2 at 2.90 Å), 2 In at 3.09 Å and 8 Mg (4 at 3.28 and 4 at 3.30 Å)", "Mg2": "3 Ag (1 at 2.76, 1 at 2.84 and 1 at 2.87 Å), 3 In (1 at 2.96, 1 at 3.05 and 1 at 3.08 Å) and 2 Mg at 3.28 and 3.30 Å", "Ag": "8 Mg at 2.76 to 2.90 Å and 1 Ag at 2.81 Å", "In": "7 Mg at 2.96 to 3.09 Å"}, "shortest_distances_of_other_pairs_Å": {"In–In": 3.85}, "lowest_mixture_of_other_formulas": [{"formula": "MgAg", "space_group": "Pm-3m", "share_of_atoms": 0.444, "formation_energy_eV_per_atom": -0.211, "structure_is_from": "the Materials Project"}, {"formula": "Mg2In", "space_group": "P-62m", "share_of_atoms": 0.333, "formation_energy_eV_per_atom": -0.13, "structure_is_from": "the Materials Project"}, {"formula": "MgIn", "space_group": "P4/mmm", "share_of_atoms": 0.222, "formation_energy_eV_per_atom": -0.136, "structure_is_from": "the Materials Project"}], "energy_above_that_mixture_meV_per_atom": 99}, "notes_on_the_results": {"notes": ["Started from a learned potential's guess instead, DFT relaxes the crystal into another form, which isn't clearly lower.", "No moments survive from a start with parallel spins."]}, "run_times": {"relaxation_and_ground_state": ["The learned potential PET-MAD, first guess at the structure, which DFT may not use (18 atoms): 18 s on 4 vCPUs (AMD EPYC).", "r²SCAN single point, 4 runs (18 atoms): from 8 s (96 k-points, light settings) to 15 s (36 k-points, spin-polarised) on 4 vCPUs (AMD EPYC), summing to 44 s.", "r²SCAN single point, 4 runs (18 atoms): from 6 s (90 k-points, spin-polarised, light settings) to 12 s (96 k-points, spin-polarised, light settings) on 16 vCPUs, summing to 35 s.", "r²SCAN relaxation, 5 runs (18 atoms): from 9 s (36 k-points, 4 steps) to 21 s (216 k-points, 10 steps) on 16 vCPUs, summing to 70 s.", "r²SCAN single point with band energies (18 atoms, 144 k-points, bands at 127 k-points): 13 s on 16 vCPUs (AMD EPYC).", "Together these used 36 vCPU-minutes."]}}